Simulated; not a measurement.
{"formula": "U2O(PO4)2", "space_group": "Cmce", "property": "effective masses", "method": {"name": "r²SCAN+U without spin–orbit coupling or phonons, as the bare bands' conductivity masses, averaged over each edge's carriers at 300 K", "program": "The DFT code and BoltzTraP2 26.3.1"}, "notes": ["A carrier's mass is the harmonic mean over directions.", "The distance to the next band is the least at one k-point, among the states within 0.1 eV of the edge.", "The moments are held in their order, which a real crystal may have lost at 300 K. Another order, even of nearly the same energy, can halve or double a heavy mass.", "Values are capped at 50 mₑ. A heavier mass is only rough, and the interpolation's noise can make it far too light.", "These masses can depend strongly on the U, and with the same U two codes differed by a quarter in one of our tests. Real carriers in such a crystal may hop as small polarons, which are left out.", "In reality an actinide's 5f bands are much changed by spin–orbit coupling and by correlation, which are left out, so the figures for any edge that is made of them are only a rough guide.", "Coordinates of k are in the reciprocal axes of the conventional cell.", "The remaining notes are on the crystal's structure and ground state.", "The ground state's moments on uranium are the spins alone, without the orbital moments that spin–orbit coupling brings. The real moments on uranium, and their order, may be quite different, or they may vanish.", "In our tests on UO₂, CeO₂ and CeF₃, the gap in r²SCAN+U was about 1 to 3 eV too narrow (against the measured gaps in Chen and Kaltsoyannis, J. Phys. Chem. C 126, 11426, 2022; Lukens et al., Chemical Science, 2023; and Itoh et al., Journal of Luminescence, 2009).", "With spin–orbit coupling a gap in r²SCAN+U is usually too narrow, so it needn't be nearer the real one than the gap without.", "r²SCAN+U can choose the wrong magnetic order, or give one to a crystal that really has none."], "caution": "Some of these results are doubtful; see the notes after them.", "structure": {"cell": {"a": 7.117, "b": 9.054, "c": 12.75}, "sites": [["U", "8f", 0, 0.2082, 0.0698], ["P", "8f", 0, 0.1092, 0.3575], ["O", "4a", 0, 0, 0], ["O", "8f", 0, 0.0576, 0.6231], ["O", "8f", 0, 0.1407, 0.2412], ["O", "16g", 0.1689, 0.1827, 0.4147]], "relaxed_in": "r²SCAN+U (U = 1 eV on uranium)", "starting_structure": "a calculated one from the Materials Project"}, "values": {"electron_mass_mₑ": 30, "electron_masses_by_direction_mₑ": {"along b": 18, "along a": 28, "along c": "over 50"}, "electron_density_of_states_mass_mₑ": 14, "effective_density_of_conduction_states_at_300_K_per_cm3": 1.2e+21, "conduction_bottom_at": "zone-boundary point k = (0, 1, 0)", "distance_to_the_next_conduction_band_of_its_spin_eV": 0.0, "hole_mass_mₑ": 25, "hole_masses_by_direction_mₑ": {"along a": 8.3, "along b": "over 50", "along c": "over 50"}, "hole_density_of_states_mass_mₑ": 28, "effective_density_of_valence_states_at_300_K_per_cm3": 3.7e+21, "valence_top_at": "zone-boundary point k = (0.5, 0.5, 0.5)", "distance_to_the_next_valence_band_of_its_spin_eV": 0.0}, "ground_state": {"method": "r²SCAN+U", "program": "dft", "energy_above_hull_meV_per_atom": 0, "magnetic_order": "antiferromagnetic"}, "notes_on_the_results": {"notes": ["Electrons, whose edge lies at the zone-boundary point k = (0, 1, 0): 17.6 mₑ along b, 27.8 along a and 160 along c, with a harmonic mean of 30.2. Their density-of-states mass, with all bands and valleys, is 13.5 mₑ. At the edge's own wavevector, the next band of its spin lies 0.06 eV higher. Among the states within 0.1 eV of the edge, that vertical distance falls to zero.", "Holes, whose edge lies at the zone-boundary point k = (0.5, 0.5, 0.5): 8.31 mₑ along a, 6100 along b and 11000 along c, with a harmonic mean of 24.9. Their density-of-states mass, with all bands and valleys, is 28.0 mₑ. Two bands of one spin meet at the edge.", "HSE06 puts the valence top near k = (0.49, 0.03, 0.5), so the holes' masses may differ from these.", "The gap of these bands, 2.08 eV, is well under HSE06's, 3.55, so their edges may be other states than the real ones, or have other shapes."], "on_the_method": {"known_error": "We have no test on magnets or on bands as narrow as its electrons' and holes', whose masses depend strongly on the functional and the U, and whose real carriers often hop as small polarons."}}, "run_times": {"this_property": ["r²SCAN+U single point with band energies, 5 runs (26 atoms, 96 k-points, spin-polarised): from 98 s (bands at 1 k-point) to 6.0 min (bands at 320 k-points) on 16 vCPUs (AMD EPYC), summing to 18 min.", "BoltzTraP2, band interpolation and Boltzmann transport (26 atoms, 20 bands, 55 irreducible k-points): 8 s on 4 vCPUs (AMD EPYC).", "Together these used 4.7 vCPU-hours."]}}